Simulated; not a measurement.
{"formula": "Na2Sn(OH)6", "space_group": "R-3", "property": "band gap under pressure", "method": {"name": "r²SCAN+rVV10, from cells of slightly less and more volume with the shape and atoms relaxed, at 0 K", "program": "dft", "known_error": "In our tests of r²SCAN on nine mostly stiff crystals without moments, the gap's dE/d ln V was on average 1.0 eV from the measured one and its dE/dP 7 meV per GPa, though a soft crystal's error per GPa can be many times that."}, "notes": ["Its molecules, chains or layers are only weakly bound to one another, so the modulus, and any slope per GPa, is rough.", "The slopes leave out spin–orbit coupling, which can change them.", "The remaining notes are on the crystal's structure and ground state.", "A real form can lie above another if it is made at high pressure or temperature. DFT can also misrank two forms, as r²SCAN puts rutile above anatase, and hcp Co above bcc.", "The gap in r²SCAN+rVV10 is typically 20 to 30% too narrow, by our tests."], "caution": "The crystal's structure or ground state is in some doubt; see the notes after the results.", "values": {"gap_slope_with_pressure_meV_per_GPa": 66.2, "gap_slope_with_log_volume_eV": -2.4, "least_direct_gap_slope_with_log_volume_eV": -1.79, "hydrostatic_bulk_modulus_GPa": 36.2}, "structure": {"cell": {"a": 5.875, "c": 13.922}, "sites": [["Na", "6c", 0, 0, 0.333], ["Sn", "3a", 0, 0, 0], ["O", "18f", 0.0373, 0.3724, 0.7479], ["H", "18f", 0.0937, 0.7057, 0.519]], "relaxed_in": "r²SCAN+rVV10", "starting_structure": "a calculated one from the Materials Project"}, "ground_state": {"method": "r²SCAN+rVV10", "program": "dft", "energy_above_hull_meV_per_atom": 8, "band_gap_eV": 4.19, "band_gap_with_spin_orbit_eV": 4.19, "magnetic_order": "none"}, "notes_on_the_results": {"notes": ["With 2% less and more volume (steps of 0.02 in ln V), and the shape and atoms relaxed, the pressure changes by +0.77 and −0.68 GPa, which is a bulk modulus of 36.2 GPa. Each 1% of volume changes a by 0.28% and c by 0.44%.", "The r²SCAN+rVV10 gap changes by +49 meV when squeezed and by −47 meV when stretched, so dE/d ln V is −2.40 eV and dE/dP is 66.2 meV per GPa.", "The least direct gap changes by +37 meV when squeezed and by −35 meV when stretched, so its dE/d ln V is −1.79 eV and its dE/dP is 49.3 meV per GPa.", "The remaining notes are on the crystal's structure and ground state.", "The crystal's relaxation moved far from the starting structure.", "The crystal lies 8 meV per atom above another structure of this formula, one from OQMD in space group P-3."]}, "run_times": {"this_property": ["r²SCAN+rVV10 relaxation in a fixed cell, 5 runs (15 atoms, 7×7×7 k-mesh): from 6 s (1 step) to 12 s (6 steps) on 16 vCPUs (AMD EPYC), summing to 43 s.", "r²SCAN+rVV10 single point with band energies, 3 runs (15 atoms, 4×4×4 k-mesh, bands at 44 k-points): 8 to 10 s each on 4 vCPUs (AMD EPYC), summing to 27 s.", "Together these used 13 vCPU-minutes."]}}